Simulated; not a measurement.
{"formula": "Mn2GeSe4", "space_group": "Pnma", "property": "altermagnetism and spin splitting", "method": {"name": "r²SCAN", "program": "dft", "known_error": "Its classing of a given order agreed with a second analysis for all 137 antiferromagnets in our tests, and r²SCAN overstated the largest splitting by 40% in the one metal that we set against photoemission (Yang et al., arXiv:2405.12575)."}, "notes": ["These values belong to the calculated collinear order, which may well not be the real one, and another order would have others.", "In the calculated order, spins are parallel out to 4.09 Å, and opposed in all of the Mn1–Mn2 pairs at 4.81 Å and in all at 4.84 Å. An element's sites are numbered as they come in the structure. The real crystal's pattern can be another.", "A mean splitting is over a k-mesh with points where symmetry allows no splitting, which in our tests made it typically 5% too low, and can hide most of a small one.", "The remaining notes are on the crystal's structure and ground state.", "A non-collinear magnetic order, of which none was calculated, may be lower.", "r²SCAN can choose the wrong magnetic order, or give one to a crystal that really has none."], "caution": "The crystal's structure or ground state is in some doubt; see the notes after the results.", "structure": {"cell": {"a": 13.373, "b": 7.771, "c": 6.324}, "sites": [["Mn", "4a", 0, 0, 0], ["Mn", "4c", 0.2309, 0.25, 0.4962], ["Ge", "4c", 0.4119, 0.25, 0.9121], ["Se", "4c", 0.0732, 0.25, 0.7472], ["Se", "4c", 0.4074, 0.25, 0.2823], ["Se", "8d", 0.1686, 0.5128, 0.2458]], "relaxed_in": "r²SCAN", "starting_structure": "a measured one from the Crystallography Open Database"}, "values": {"is_altermagnet": true, "largest_spin_moment_within_a_sphere_μB": 4.4, "wave_type": "d", "mean_splitting_in_the_top_1_eV_of_filled_states_eV": 0.021, "mean_splitting_in_the_bottom_1_eV_of_empty_states_eV": 0.021, "largest_splitting_in_those_filled_states_eV": 0.139, "is_clearly_below_other_sorts_of_order": null, "best_other_order_less_best_altermagnet_meV_per_magnetic_atom": 2.9}, "ground_state": {"method": "r²SCAN", "program": "dft", "energy_above_hull_meV_per_atom": 6, "magnetic_order": "antiferromagnetic"}, "notes_on_the_results": {"notes": ["It is an altermagnet, of d-wave type. No translation or inversion takes one spin's atoms to the other's, but a twofold screw rotation does. So the two spins' bands are split, with a sign that changes across two surfaces through Γ. Of the orders that were searched, the best that isn't an altermagnet lies 2.9 meV per Mn higher. An order that alternates from cell to cell is no altermagnet. For each of the 7 distinct ways to double the cell, the one that is most like this order was also run, with no atom moved from this order's own relaxed structure. The lowest of those, which alternates across the (100) planes, lies 5.9 meV per Mn higher. The energy that is given for the best other order counts the lowest of the doubled cells too.", "The splittings leave out spin–orbit coupling, and are between each band and the same band of the other spin at its k-point. The largest splitting found in the top 1 eV of the filled states is 0.14 eV, between −0.84 and −0.70 eV from the valence top, at a point near k = (0.33, 0, 0.17). Bands are paired in order of energy, which understates a splitting where they cross. Here k is in the reciprocal axes of the conventional cell.", "The remaining notes are on the crystal's structure and ground state.", "Without a U, the gap in r²SCAN of a compound with moments on an open d shell can be several times too narrow."]}, "run_times": {"this_property": ["r²SCAN single point, 8 runs (spin-polarised): from 28 s (28 atoms, 32 k-points) to 63 s (56 atoms, 16 k-points) on 16 vCPUs (AMD EPYC), summing to 6.5 min."]}}